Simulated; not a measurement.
{"formula": "Sc2FeCu", "space_group": "P4/mmm", "property": "magnetocrystalline anisotropy and orbital moments", "method": {"name": "r²SCAN with spin–orbit coupling, in the projected form, by second variation, summed by tetrahedra", "program": "dft", "known_error": "On 20 ferromagnetic metals in our tests, given their measured structures and orders, it had the measured easy direction for 16 and the anisotropy constant within a factor of two for 10, but another order can reverse its sign. r²SCAN has no unique form for spins that can tilt. On 60 random magnets with small cells, in the DFT code but with smearing, older PAW data and coarser k-meshes, the spin–orbit part in its multicollinear form, which we trust less, differed from the projected form's by a median of 21%, and had the other sign for 6. In the projected form, second variation came within 10% of self-consistent runs for 56 of the 58 of those that had both."}, "notes": ["The anisotropy is for 0 K, and includes the dipolar energy. We haven't tested the orbital moments against measurements.", "The remaining notes are on the crystal's structure and ground state.", "r²SCAN puts the magnetic metals Cr, Fe and Co too low in energy beside many of their compounds, so one that has been made can seem unstable, most of all where that element is among its competing phases.", "r²SCAN can give a metal moments that are too large, or that the real one lacks, and can choose the wrong order."], "values": {"anisotropy_constant_MJ_per_m3": -0.98, "anisotropy_energy_meV_per_magnetic_atom": -0.41, "easy_plane_at_right_angles_to": "c", "direction_is_clear_of_the_k_point_error": true, "field_that_turns_it_out_of_the_plane_T": 11, "spin_magnetisation_T": 0.23, "orbital_moments_μB": {"spins along c": {"Fe": 0.047}, "spins along a": {"Fe": 0.06}}}, "structure": {"cell": {"a": 3.194, "c": 6.588}, "sites": [["Sc", "2g", 0, 0, 0.2446], ["Fe", "1c", 0.5, 0.5, 0], ["Cu", "1d", 0.5, 0.5, 0.5]], "relaxed_in": "r²SCAN", "starting_structure": "a calculated one from the Alexandria database"}, "ground_state": {"method": "r²SCAN", "program": "dft", "energy_above_hull_meV_per_atom": 112, "magnetic_order": "ferromagnetic"}, "notes_on_the_results": {"notes": ["Spin–orbit coupling is added to the collinear state by second variation. In r²SCAN the spin moments within atomic spheres are Sc −0.28, Fe 2.38 μB.", "The spins lie in the plane at right angles to c. Along c they cost 0.41 meV per magnetic atom more, so K = −0.98 MJ/m³, to within about 0.03 from the k-points and how they are summed.", "In meV per magnetic atom, the energy along a less that along c is made of −0.41 from spin–orbit coupling in second variation with smearing, +0.02 from removing the smearing and −0.03 from the dipolar fields between the atoms (without a sample's shape). Half the change in each element's spin–orbit energy is Sc +0.01, Fe −0.41, Cu +0.01. That splits what two elements cause together equally between them, and would add up to the first part if second order were exact.", "Orbital moments are means over a site's atoms, projected on orthogonalised (Löwdin) atomic orbitals, in second variation, and positive where parallel to the atom's spin.", "As a magnet it has no easy axis, and so no magnetic hardness.", "The dipolar part is summed over the spin density of the run without spin–orbit coupling. It leaves out each atom's field on itself, taking an atom to be all the points that lie nearest to it. With touching spheres as the atoms, it would be −0.026 meV per magnetic atom, in place of −0.027.", "In its projected form, r²SCAN sees the spin density only along the direction that is being tested, so a tilt of the spins away from that direction has no exchange field.", "The finest k-mesh has 4,096 points. The directions' energies are summed on it by tetrahedra, which have no smearing but converge more slowly with the k-mesh. The density, the spin and orbital moments and the elements' shares have a Gaussian smearing of 0.1 eV. The PAW data and the cutoff, of 561 eV, are the defaults of the DFT code."]}, "run_times": {"this_property": ["r²SCAN single point (4 atoms, 512 k-points, spin-polarised): 12 s on 4 vCPUs (Intel Xeon).", "NumPy and SciPy, dipolar sum over the spin density: 1 s on 4 vCPUs (Intel Xeon).", "r²SCAN single point with force-theorem magnetic anisotropy, continued from the converged state (4 atoms, 512 k-points, 4,096-point k-mesh for the non-self-consistent bands, spin-polarised): 64 s on 4 vCPUs (Intel Xeon).", "Together these used 5.1 vCPU-minutes."]}}